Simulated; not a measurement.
{"formula": "LaFe2As2", "space_group": "I4/mmm", "property": "magnetic ground state among collinear orders", "method": {"name": "r²SCAN", "program": "dft", "known_error": "On metals of V to Ni other than oxides and halides in our tests, it told rightly whether a magnet has a net moment or is an antiferromagnet in 82 of 96, made strong magnets' net moments 14% too large on average, and gave moments to 13 of 22 that have no magnetic order. Its competing phases and elements may have used any of our builds. Put on one zero, their energies agreed within 0.13 meV per atom in nine of ten, but about one magnetic run in fifty ended in another state."}, "notes": ["The moments are spins alone, and a site's is that within a sphere whose radius is about 0.4 of its atom's shortest bond.", "r²SCAN puts the magnetic metals Cr, Fe and Co too low in energy beside many of their compounds, so one that has been made can seem unstable, most of all where that element is among its competing phases.", "Plain r²SCAN's moments in the antiferromagnetic metals that we tested were about right where the measured ones are large, but 1 to 2 μB too high where those are about 2 μB or less. Plain r²SCAN also gives moments, small or large, to many metals that have no magnetic order.", "In square sheets of Fe in tetrahedra, r²SCAN gives moments that are too large, and often a gap. Real crystals with such sheets are mostly metals, with smaller moments or, as in FeSe and LiFeAs, no magnetic order."], "caution": "Some of these results are doubtful; see the notes after them.", "structure": {"cell": {"a": 3.924, "c": 12.284}, "sites": [["La", "2a", 0, 0, 0], ["Fe", "4d", 0, 0.5, 0.25], ["As", "4e", 0, 0, 0.3654]], "relaxed_in": "r²SCAN", "starting_structure": "a calculated one from the Alexandria database"}, "values": {"magnetic_order": "antiferromagnetic", "kind_of_order_is_decided_in_this_method": true, "net_moment_μB_per_formula_unit": 0.0, "site_moments_μB": {"Fe": [2.75, -2.75]}, "list_of_orders": [{"order": "parallel spins", "energy_meV_per_magnetic_atom": 0}, {"order": "spins opposed in 1/4 of the Fe–Fe pairs at 2.74 Å and all at 6.30 Å", "energy_meV_per_magnetic_atom": 0.4}, {"order": "spins opposed in none of the Fe–Fe pairs at 2.74 Å and all at 6.30 Å", "energy_meV_per_magnetic_atom": 13.3}, {"order": "the ground state's order (spins opposed in half of the Fe–Fe pairs at 2.74 Å and all at 6.30 Å)", "energy_meV_per_magnetic_atom": 15.2}, {"order": "spins opposed in all of the Fe–Fe pairs at 2.74 Å and none at 6.30 Å", "energy_meV_per_magnetic_atom": 196}]}, "ground_state": {"method": "r²SCAN", "program": "dft", "energy_above_hull_meV_per_atom": 57}, "notes_on_the_results": {"notes": ["By their coarse meshes of k-points, the list's energies can be several meV off.", "Spins are opposed in half of the Fe–Fe pairs at 2.77 Å and in all at 3.92 Å.", "This is the lowest state found from 16 collinear starts. The list's distances and energies, per Fe, are from rougher runs with fewer k-points, on the structure relaxed from parallel spins. With the two compared states relaxed and with the full k-points, this state lies 43 meV per Fe below parallel spins. The list leaves out further states, from +16.4 up.", "In its magnetic order, a distortion strains the crystal by up to 1.8%, which is averaged out in the structure that is given."]}}